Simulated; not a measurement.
{"step": "Al(C2H5)Br2* → AlBr2* + C2H5*", "face": "Al₃Ti(110)", "about": "Part of a network of reactions for the thermal atomic layer deposition of Al3Ti on itself. The slab was cut from the crystal at rev-vdW-DF2's lattice (a = 3.833, c = 8.610 Å), and is 8.1 Å thick, with its lowest 57% of atoms held and Al outermost. In rev-vdW-DF2 it had the lowest surface energy of 23 endings of 9 low-index faces that aren't polar, each in its smallest cell, at chemical potentials midway between those of the film's equilibria with its two neighbouring solids. In rev-vdW-DF2's tests of this slab with Cl, CO and an adatom, a finer k-mesh than the energies' moved an energy of adsorption by up to 0.03 eV (1.9%), a wider cell (where the site was the same) by 0.007 eV (0.5%), and more held layers by 0.07 eV (4.5%), where the percentages are of those energies' mean size.", "method": "Plane-wave PAW DFT in our DFT code. rev-vdW-DF2 made the structures and vibrations, from starts that learned potentials proposed, and r²SCAN+rVV10, optB88-vdW and RPBE are single points on those structures. optB88-vdW is close kin to rev-vdW-DF2, so their agreement shows little, and RPBE has no dispersion, so it binds large fragments too weakly. A star marks what is adsorbed. Each fragment is alone in its cell on a clean face, where a film that grows is crowded and rough. Energies are electronic, with no zero-point energy unless they say so. The slab is Al66Ti18, with its lowest 48 atoms held, in a cell of 1.40 nm² by 25 Å, with a dipole correction. Its k-mesh is 2×2 shifted for structures and 3×3 shifted for energies, which are extrapolated from a Gaussian smearing of 0.2 eV. Each energy had a search for lower electronic states. rev-vdW-DF2's also tested for a magnet, and the other methods have spin only where it found one. Wavenumbers are with the slab held still, so by the reduced mass the stretch of a bond to one of its atoms is too low, by up to about half where that atom is much the lighter. Reactants and products are each at their lowest found, and apart, from runs that aren't among those timed here. Free molecules and solids were relaxed in rev-vdW-DF2 too, in cells and meshes of their own, and each method has one cutoff for them and the slab. Atoms count as bonded within 1.22 times the sum of their covalent radii plus 0.1 Å, and hollows of different stacking aren't told apart.", "search": "The learned potential PET-MAD began 18 scans and 40 guesses with the bonds half made, and refined the lowest, which it also tried at 24 other places. Another learned potential climbed from 32 copies of the lowest tops. DFT tried 2 of the lowest paths, and a lower one may exist. Moves between sites and conformers are taken to be faster than the step. One calculator jumped between all these structures, which is the likely cause of any warning on its trajectory's energy.", "known_errors": ["Against 15 barriers of small molecules on Ru, Rh, Ir and NiAl, derived from measurements (three are those of functionals that match molecular beams, one of them RPBE), the mean absolute error was 0.41 eV (46% of the mean size) in rev-vdW-DF2, 0.50 (55%) in r²SCAN+rVV10, 0.35 (39%) in optB88-vdW and 0.16 (18%) in RPBE. On average rev-vdW-DF2 put the 7 from the gas 0.56 eV (77%) too low, the 5 splittings on the surface 0.29 eV (31%) too low and the 3 recombinations 0.28 eV (22%) too high. In rev-vdW-DF2, 29 differences between them of over 0.2 eV (0.87 on average) were 58% off, and 86% had the right sign. So rev-vdW-DF2 missed our pass mark (0.2 eV and 25%, with differences under 50% off and 85% right in sign). RPBE met it. Trends between faces are barely tested. No measured case had a halogen, a precursor or a large ligand, or was on Mo or a silicide.", "In all 26 whole reactions that were checked against tabulated enthalpies (of metal halides, carbonyls and RuO₄), all four methods put the way from the gaseous precursor to the film too far uphill, by a mean 1.6 to 1.9 eV a molecule (47% to 57% of the mean size). Their spread doesn't show this error, and how it's shared among the steps is unknown.", "A random 162 steps were searched again on PET-MAD alone, about three times as hard and from another seed. In rev-vdW-DF2 its top was over 0.1 eV lower (about 14% of a typical barrier) in 24, and that much higher in 11. Only 10 of the lower ones were converged saddles that lead to the products, and those were at most 0.5 eV lower.", "As a test of the program alone, VASP made r²SCAN+rVV10 single points on the same structures for 1099 steps of smaller fragments without spin. Its barriers differed from our DFT code's by a mean 0.004 eV (0.6% of their mean size), and by at most 0.03."], "outcome": "The top is a saddle that was converged on DFT's forces, with a negative curvature along its mode. DFT relaxations from its two sides gave the structures before and after it. Those could stop at 0.05 eV/Å, so either may be a shelf and no true minimum.", "top_above_the_reactants_eV": {"rev-vdW-DF2": 0.35, "r²SCAN+rVV10": 0.33, "optB88-vdW": 0.39, "RPBE": 0.43, "range": "0.10 eV, 27% of their mean size (0.06 eV without RPBE)"}, "top_above_the_free_molecule_eV": {"rev-vdW-DF2": -1.58, "r²SCAN+rVV10": -1.68, "optB88-vdW": -1.54, "RPBE": -0.49, "range": "1.19 eV, 90% of their mean size (0.14 eV without RPBE)", "signs": "agree"}, "reaction_energy_eV": {"rev-vdW-DF2": 0.26, "r²SCAN+rVV10": 0.31, "optB88-vdW": 0.27, "RPBE": 0.14, "range": "0.17 eV, 69% of their mean size (0.05 eV without RPBE)", "signs": "agree"}, "rates": {"about": "By transition-state theory, at kT/h over the highest in free energy of the top and the two sides, with no tunnelling, diffusion or count of equivalent paths. Where two fragments meet, a constant is per site, and is to be multiplied by both coverages. The adsorbate's atoms vibrate harmonically on a rigid slab, with imaginary modes and those under 50 cm⁻¹ raised to that, which understates the entropy of what is loosely bound.", "°C": [200, 300, 400], "forward": {"rev-vdW-DF2_zero_point_change_to_the_top_eV": -0.02, "rev-vdW-DF2_prefactor_over_the_top_at_300_°C_per_s": "1.8e+12", "log10_rate_constant_per_s": {"rev-vdW-DF2": [8.8, 9.4, 9.8], "r²SCAN+rVV10": [8.9, 9.5, 9.9], "optB88-vdW": [8.4, 9.1, 9.5], "RPBE": [7.9, 8.7, 9.2], "range": [1.0, 0.8, 0.7], "range_without_RPBE": [0.5, 0.4, 0.4]}}, "backward": {"rev-vdW-DF2_zero_point_change_to_the_top_eV": -0.01, "rev-vdW-DF2_prefactor_over_the_top_at_300_°C_per_s": "6.3e+11", "log10_rate_constant_per_s": {"rev-vdW-DF2": [11.0, 11.2, 11.3], "r²SCAN+rVV10": [11.7, 11.7, 11.7], "optB88-vdW": [10.7, 10.9, 11.1], "RPBE": [8.8, 9.4, 9.7], "range": [2.9, 2.3, 2.0], "range_without_RPBE": [1.0, 0.8, 0.6]}}, "from_the_gas": {"about": "Of an ideal gas that is trapped at every collision, and then either leaves or takes this step, on 15 sites a nm².", "collisions_per_site_and_s_at_10_Pa": [5500.0, 5000.0, 4600.0], "log10_chance_per_collision": {"rev-vdW-DF2": [0.0, 0.0, 0.0], "r²SCAN+rVV10": [0.0, 0.0, 0.0], "optB88-vdW": [0.0, 0.0, 0.0], "RPBE": [-0.8, -1.5, -2.0], "range": [0.8, 1.5, 2.0], "range_without_RPBE": [0.0, 0.0, 0.0]}}}, "in_rev-vdW-DF2": {"apart": {"Al(C2H5)Br2*": "Al to 4 Al and 1 Ti; Br to 1 Al (×2)", "AlBr2*": "Al to 4 Al and 1 Ti; Br to 1 Al (×2)", "C2H5*": "C to 1 Al"}, "along_the_path": {"before": {"eV_against_the_top_on_the_structures_mesh": -0.34, "parting_Al1–C4_Å": 2.0, "bonded": "Al to 4 Al and 1 Ti; Br to 1 Al (×2)"}, "top": {"eV_against_the_top_on_the_structures_mesh": 0.0, "parting_Al1–C4_Å": 2.12, "bonded": "Al to 3 Al and 1 Ti; Br to 1 Al (×2); C to 1 Al"}, "after": {"eV_against_the_top_on_the_structures_mesh": -0.09, "parting_Al1–C4_Å": 3.18, "bonded": "Al to 4 Al and 1 Ti; Br to 1 Al; C to 1 Al"}}, "at_the_top": {"bonds_to_the_slab_Å": {"Al1–Al(s)": [2.62, 2.9, 2.93], "Al1–Ti(s)": [2.74], "Br2–Al(s)": [2.68], "Br3–Al(s)": [2.7], "C4–Al(s)": [2.49]}, "own_bonds_Å": {"Al1–Br2": 2.49, "Al1–Br3": 2.51, "Al1–C4": 2.12, "C4–C7": 1.53}, "bader_charge_e": -1.14, "bader_charges_e": {"Al1": 1.23, "Br2": -0.8, "Br3": -0.8, "C4": -0.76, "C7": 0.03}, "work_function_eV": {"clean": 4.3, "with_it": 4.41}, "d_band_centre_of_the_bonded_atoms_when_clean_eV": 1.23, "largest_move_of_a_slab_atom_Å": 0.1, "wavenumbers_cm-1": "48i 33 48 53 73 90 106 116 141 175 197 238 288 304 423 458 872 946 994 1159 1183 1355 1365 1405 1438 2856 2867 2905 2956 3000", "structure_Å": "Al1 0.00 0.00 1.43; Br2 0.61 -2.05 2.70; Br3 -2.03 0.94 2.56; C4 1.27 1.33 2.48; H5 0.60 1.15 3.35; H6 1.19 2.44 2.39; C7 2.70 0.93 2.87; H8 2.88 -0.14 2.75; H9 3.46 1.45 2.26; H10 2.92 1.20 3.92; Ti(s) -0.31 -0.21 -1.28; Al(s) 1.10 1.96 0.08; Al(s) 1.06 -2.38 0.08; Al(s) -1.71 1.91 0.06"}}, "notes": ["No barrier was sought between the gas and its adsorbed state."], "run_times": ["a search for a fragment's poses with the learned potential PET-MAD (94 atoms): 693 s on 16 vCPUs (AMD EPYC).", "a search for a step's saddles with the learned potential PET-MAD (94 atoms): 1,582 s on 16 vCPUs (Intel Xeon).", "rev-vdW-DF2 search for a saddle and its ends in our DFT code, with the learned potential PET-MAD choosing the steps, 2 runs (94 atoms): 1,340 to 1,673 s each on 16 vCPUs (Intel Xeon).", "rev-vdW-DF2 relaxation of a slab in our DFT code (84 atoms): 22 s on 16 vCPUs (AMD EPYC).", "rev-vdW-DF2 single point on a slab in our DFT code, with a search for lower electronic states, 3 runs (84 to 94 atoms): 16 to 412 s each on 16 vCPUs (AMD EPYC, Intel Xeon).", "r²SCAN+rVV10 single point on a slab in our DFT code, with a search for lower electronic states, 2 runs (84 to 94 atoms): 87 to 329 s each on 16 vCPUs (AMD EPYC, Intel Xeon).", "optB88-vdW single point on a slab in our DFT code, with a search for lower electronic states, 2 runs (84 to 94 atoms): 23 to 68 s each on 16 vCPUs (AMD EPYC, Intel Xeon).", "RPBE single point on a slab in our DFT code, with a search for lower electronic states, 2 runs (84 to 94 atoms): 21 to 75 s each on 16 vCPUs (AMD EPYC, Intel Xeon).", "searches for saddles and their ends with a learned potential, and not DFT (94 atoms): 28 s on one shared H100.", "rev-vdW-DF2 force constants of an adsorbate by finite differences in our DFT code, 2 runs (94 atoms): 445 to 1,300 s each on 16 vCPUs (Intel Xeon)."]}